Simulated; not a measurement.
{"formula": "Cu4Zn3", "space_group": "R-3", "property": "relaxed structure and formation energy", "method": {"name": "r²SCAN", "program": "dft", "known_error": "On alloys and other crystals with few anions or none in our tests, it missed measured formation enthalpies by 0.05 eV per atom and volumes by 1.5% on average. Its competing phases and elements may have used any of our builds. Put on one zero, their energies agreed within 0.13 meV per atom in nine of ten, but about one magnetic run in fifty ended in another state."}, "notes": ["A learned potential took the relaxation's first steps, and DFT finished it. No distortion of lower symmetry was looked for, except any that an order of spins or orbitals brings, so the crystal may be unstable against one.", "The hull is built from a list of measured and predicted phases of these elements, in the same method. Most of those were relaxed by a learned potential and then loosely by DFT, which in a few left the potential's cell as it was.", "In our tests the cohesive energies of 22 transition metals missed by 0.4 eV per atom on average, and a compound carries its elements' errors in proportion.", "The states at the Fermi level are averaged over about 0.1 eV.", "A label such as Cu1 counts that element's sites, in the structure's order.", "The formation energy is relative to fcc Cu and hcp Zn."], "structure": {"cell": {"a": 10.878, "c": 5.038}, "sites": [["Cu", "3a", 0, 0, 0], ["Cu", "3b", 0, 0, 0.5], ["Cu", "18f", 0.047, 0.2373, 0.1651], ["Zn", "18f", 0.0468, 0.2364, 0.6678]], "relaxed_in": "r²SCAN", "before_relaxation": {"source": "a calculated one from the Alexandria database", "space_group": "R-3", "cell": {"a": 11.081, "c": 5.088}, "sites": [["Cu", "3a", 0, 0, 0], ["Cu", "3b", 0, 0, 0.5], ["Cu", "18f", 0.047, 0.2372, 0.1655], ["Zn", "18f", 0.0467, 0.2363, 0.6679]]}}, "values": {"formation_energy_eV_per_atom": -0.091, "energy_above_hull_meV_per_atom": 9, "cohesive_energy_eV_per_atom": 2.95, "band_gap_eV": 0.0, "states_at_fermi_level_per_eV_per_atom": 0.25, "unenhanced_sommerfeld_coefficient_mJ_per_K2_per_mol_of_atoms": 0.6, "density_g_per_cm3": 8.69, "volume_Å3_per_atom": 12.29, "magnetic_order": "none", "dimensions_of_bonding": 3, "is_polar": false, "nearest_neighbours_Å": {"Cu–Cu": 2.51, "Cu–Zn": 2.51}, "neighbours": {"Cu1": "8 Cu (6 at 2.51 and 2 at 2.52 Å) and 6 Zn at 2.89 Å", "Cu2": "6 Zn at 2.51 Å and 8 Cu (2 at 2.52 and 6 at 2.91 Å)", "Cu3": "7 Zn (3 at 2.51, 3 at 2.53 and 1 at 2.54 Å) and 7 Cu (1 at 2.51 and 6 at 2.89 to 2.93 Å)", "Zn": "9 Cu (8 at 2.51 to 2.54 and 1 at 2.89 Å) and 5 Zn (2 at 2.90 and 3 at 2.92 Å)"}, "lowest_mixture_of_other_formulas": [{"formula": "Cu3Zn", "space_group": "Pm-3m", "share_of_atoms": 0.511, "formation_energy_eV_per_atom": -0.076, "structure_is_by_analogy": true}, {"formula": "Cu5Zn8", "space_group": "I-43m", "share_of_atoms": 0.489, "formation_energy_eV_per_atom": -0.126, "structure_is_from": "the Materials Project"}], "energy_above_that_mixture_meV_per_atom": 9}, "notes_on_the_results": {"notes": ["Another structure of this formula, one from Alexandria in space group Immm, lies 1 meV per atom below the crystal, which counts as a tie, and has nearly the same volume.", "No lower state came from starting with parallel spins."]}, "run_times": {"relaxation_and_ground_state": ["The learned potential PET-MAD, first guess at the structure, which DFT may not use (14 atoms): 12 s on 4 vCPUs (AMD EPYC).", "r²SCAN single point, 2 runs (14 atoms): 14 s (200 k-points, light settings) and 21 s (80 k-points, spin-polarised) on 4 vCPUs (Intel Xeon).", "r²SCAN single point, 3 runs (14 atoms): from 8 s (200 k-points, spin-polarised, light settings) to 17 s (640 k-points) on 16 vCPUs (Intel Xeon), summing to 37 s.", "r²SCAN relaxation (14 atoms, 256 k-points, 4 steps): 14 s on 16 vCPUs (Intel Xeon).", "r²SCAN single point with band energies (14 atoms, 320 k-points, bands at 255 k-points): 32 s on 16 vCPUs (Intel Xeon).", "Together these used 25 vCPU-minutes."]}}